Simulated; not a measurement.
{"formula": "Ba2NpTiO6", "space_group": "Fm-3m", "property": "magnetic ground state among collinear orders", "method": {"name": "r²SCAN", "program": "dft", "known_error": "On compounds of Ce, Yb and the actinides in our tests, it told rightly whether a magnet has a net moment or is an antiferromagnet in 29 of 41, and gave moments to 30 of 43 that have no magnetic order."}, "notes": ["The moments are spins alone, and a site's is that within a sphere whose radius is about 0.4 of its atom's shortest bond.", "The values with spin–orbit coupling rest on a further run, with no atom moved and the spins started along c. All the others leave it out. A small change in an actinide's spin doesn't show that the coupling matters little.", "A partly filled 5f shell has several states in r²SCAN, and a calculation can end in one that is up to 0.1 eV per atom above the lowest, with another gap and another ranking of the magnetic orders.", "The moments on neptunium are the spins alone, without the orbital moment, which opposes the spin and is usually as large or larger. The real moments on neptunium, and their order, may be quite different, or they may vanish.", "The fillings of the 5f orbitals in these states weren't compared, so some of the difference between them may not be a coupling of the spins.", "r²SCAN puts the filled 5f levels of neptunium too high and the empty ones too low, so the real gap may be much wider than r²SCAN's, as it was by 1.5 to 2 eV in our tests of three dioxides.", "With spin–orbit coupling a gap in r²SCAN is usually too narrow, so it needn't be nearer the real one than the gap without."], "caution": "Some of these results are doubtful; see the notes after them.", "structure": {"cell": {"a": 8.401}, "sites": [["Ba", "8c", 0.25, 0.25, 0.25], ["Np", "4a", 0, 0, 0], ["Ti", "4b", 0.5, 0.5, 0.5], ["O", "24e", 0.2641, 0, 0]], "relaxed_in": "r²SCAN", "starting_structure": "a calculated one from the Open Quantum Materials Database"}, "values": {"magnetic_order": "antiferromagnetic", "kind_of_order_is_decided_in_this_method": true, "net_moment_μB_per_formula_unit": 0.0, "site_moments_μB": {"Np": [2.52, -2.52]}, "with_spin_orbit": {"sizes_of_spin_moments_μB": {"Np": 2.38}}, "without_it_on_the_same_k_points": {"sizes_of_spin_moments_μB": {"Np": 2.52}}, "list_of_orders_from_another_structure_or_filling": [{"order": "the ground state's order (spins opposed in half of the Np–Np pairs at 5.94 Å)", "energy_meV_per_magnetic_atom": -346}, {"order": "spins opposed in 2/3 of the Np–Np pairs at 5.94 Å", "energy_meV_per_magnetic_atom": -345}, {"order": "parallel spins", "energy_meV_per_magnetic_atom": 0}]}, "ground_state": {"method": "r²SCAN", "program": "dft", "energy_above_hull_meV_per_atom": 13}, "notes_on_the_results": {"notes": ["By their coarse meshes of k-points, the list's energies can be several meV off.", "The runs in the list of orders had another structure, spin state or filling of the orbitals than the ground state, so their energies don't measure the coupling of its spins.", "Spins are opposed in half of the Np–Np pairs at 5.94 Å and in all at 8.40 Å. The spins form alternating (111) layers, 4.9 Å apart.", "This is the lowest state found from 11 collinear starts. The list's distances and energies, per Np, are from rougher runs with fewer k-points, on one structure close to the final one. With the two compared states relaxed and with the full k-points, this state lies 125 meV per Np below parallel spins. In the list, the state at 0 is a metal.", "Parallel spins gain 499 meV per Np on leaving the crystal's symmetry, under which the electrons share a degenerate level's orbitals equally. That comes from filling some of those orbitals rather than others, together with the distortion, and mostly from the filling if the atoms hardly move. The comparison of the orders allows for it.", "Spin–orbit coupling, which the search of orders leaves out, splits an f shell's levels by itself, so the real crystal may gain nothing by distorting."]}}